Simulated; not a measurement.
{"formula": "Mg2SnGeP4", "space_group": "I-4", "property": "point defect", "of": {"defect": "interstitial H"}, "method": {"name": "HSE06 supercell at one k-point, with the atoms held where r²SCAN left them after a search in PBEsol, and corrected for its size", "program": "VASP 6.6.1, with our DFT code for the band gap and the permittivities, and pydefect 0.10.1 for the correction", "known_error": "Hydrogen's levels were 0.09 eV from measured ones on average in eight semiconductors."}, "notes": ["Charges from +1 to −1 were calculated, in a supercell of 48 atoms whose images lie 10.8 Å apart. There, at one mean-value k-point, away from Γ, VASP relaxed ten defect structures with PBEsol, and then, with r²SCAN, the best at each charge that the defect held. A relaxation stops, often at its first step in the second functional, once it is predicted to gain under 4 meV more in the first or 8 meV in the second, and that gain is counted. One that runs out of steps may have up to 50 meV left. The size correction (after Kumagai and Oba) uses a static permittivity of 10.5 to 11.1 by axis.", "VASP then ran HSE06 on three of the defect's structures and on the perfect cell, with the atoms held. Those are the states that were stable in r²SCAN or might become so, and the hybrid hasn't tested any other charge. The valence-band top is the perfect cell's highest level, moved by r²SCAN's step from its k-point to the true top, and the gap of 2.3 eV is HSE06's by our DFT code. These values leave out spin–orbit coupling, which hardly changes the ground state's gap.", "Only its likeliest places were calculated, so a lower one may have been missed. Only the nearest neighbours are listed, so longer bonds may be left out.", "The remaining notes are on the crystal's structure and ground state.", "The gap in r²SCAN is typically 20 to 30% too narrow, by our tests."], "values": {"host_band_gap_eV": 2.27, "stable_charges": [1, -1], "transition_levels": [{"charges": "+1/-1", "above_valence_band_eV": 1.51, "below_conduction_band_eV": 0.77}]}, "structure": {"cell": {"a": 5.827, "c": 11.085}, "sites": [["Mg", "2a", 0, 0, 0], ["Mg", "2c", 0, 0.5, 0.25], ["Sn", "2b", 0, 0, 0.5], ["Ge", "2d", 0, 0.5, 0.75], ["P", "8g", 0.2329, 0.2652, 0.6309]], "relaxed_in": "r²SCAN", "starting_structure": "a calculated one from the Open Quantum Materials Database"}, "ground_state": {"method": "r²SCAN", "program": "our DFT code", "energy_above_hull_meV_per_atom": 7, "magnetic_order": "none"}, "notes_on_the_results": {"notes": ["As the Fermi level rises through the gap, the defect's charge goes from +1 to −1. (+1/−1) lies 1.51 eV above the valence-band top and 0.77 eV below the conduction-band bottom. It takes more than one electron at once (negative U), and there the charge 0 lies 0.41 eV higher.", "Counting from the valence-band top, the study from r²SCAN's energies, in the same gap, has (+1/−1) at 1.44 eV.", "At a charge of +1, it has 1 P at 1.41 Å. At a charge of −1, it has 2 Mg at 2.03 to 2.13 Å and 1 Sn at 2.09 Å."]}, "run_times": {"this_property": ["Our DFT code, r²SCAN single point (8 atoms, 4×4×4 k-mesh): 5 s on 4 vCPUs (Intel Xeon 6975P-C).", "Our DFT code, HSE06 single point with band energies (8 atoms, 4×4×4 k-mesh, bands at 2 k-points): 51 s on 16 vCPUs (AMD EPYC).", "Our DFT code, r²SCAN single point with band energies (8 atoms, 5×5×5 k-mesh, bands at 4 k-points): 8 s on 4 vCPUs (AMD EPYC).", "Our DFT code, r²SCAN DFPT Γ-point phonons, permittivity and Born charges with their ground state (8 atoms, 75 k-points, 7×7×7 k-mesh for the density and further k-points of its own for the field's response): 69 s on 4 vCPUs (AMD EPYC 9R45).", "pydefect, finite-size charge corrections, 17 runs: 2 to 5 s each on 4 vCPUs, summing to 45 s.", "Its runs, timed or not, include those on the perfect crystal, and the semilocal search for the defect's structures."]}}